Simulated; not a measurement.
{"film": "amorphous Nb₂O₅", "guest": "Ti", "charge": "+4", "method": "Plane-wave PAW DFT in our DFT code, at Γ, in fixed periodic cells with one added atom of the guest. Many starts were proposed by a learned potential, and r²SCAN found every structure here, with a cutoff of 330 eV, coarse grids and a held total spin. Energies are single points at those structures, with a free spin and the program's search for lower electronic states, in r²SCAN, r²SCAN+rVV10 and PBEsol at 570 eV, and in HSE06 and DD-PBE0 at 510 eV. (The cutoffs are smooth, and the program's warnings quote their upper ends, 10% higher.) Another method may prefer another site, spin or path than r²SCAN's. DD-PBE0 is PBE0 with 1/ε∞ of exact exchange, here 0.21. A full shell with a wide gap was tested for a magnetic state only in r²SCAN. There is no spin–orbit coupling, and no thermal or zero-point term. A cell's highest filled and lowest empty Kohn–Sham levels are given where they lie at the guest, shifted for its images, which can put them outside the gap.", "cells": "The film is modelled by 6 periodic cells, with no surface, which were chosen from 8 for a low energy and a wide gap. First the learned potential PET-MAD-S 1.6 quenched them from the melt at a median rate of about 60 K/ps, with springs to keep hot anions from pairing. r²SCAN, in an earlier build of our DFT code, then aged each by keeping whichever of over 100 local disturbances lowered it, and r²SCAN+rVV10 relaxed it to zero stress. This record uses 2 of them.", "check_against_measurements": "This film and charge haven't been checked. In the method's main check, which it missed, singly charged ions' barriers in SiO₂ and As₂Se₃ were about a quarter too low. Six looser comparisons were from 56% too low to 31% too high, and four disputed or doubtful measurements were missed by factors of 2 to 9.", "known_errors": "Cells' barriers scatter by a median 21% of their mean. A missed chain leaves a barrier too high, and a missed site too low. Searched twice as hard from another seed, 11 barriers under 2.8 eV moved by a mean of 7% (37% at worst). Higher ones are usually too high: 11 moved by a mean of 12% (39% at worst), mostly downwards. The RPA, at r²SCAN's structures, differed from 113 full shells' barriers by a mean of 4%, and VASP's r²SCAN from 14 barriers by 1%. In cells four times as large, 9 barriers at charge +1 moved by a mean of 1.4%, and 3 other saddles weren't found again. Real films have rarer and deeper traps, and other defects, than a few small cells do.", "film_alone": {"atoms_in_a_cell": {"Nb": 30, "O": 75}, "density_g_per_cm3": 4.68, "r²SCAN_permittivity_at_Γ_as_a_median_of_three_cells": {"static": 28.26, "optical": 4.8}, "gap_at_Γ_eV": {"r²SCAN": 3.12, "r²SCAN+rVV10": 3.12, "PBEsol": 2.72, "HSE06": 4.12, "DD-PBE0": 4.53}}, "definitions": "A cell's barrier is the highest top on the lowest chain of hops found that takes the guest from its lowest site to a site at least 10 Å away, and counts from the lowest site. The search, in r²SCAN, pulled the guest from the low sites in many directions, ran elastic bands between some of them, converged the saddles that mattered, and relaxed to both sides of each. The other methods were run only at the first site and r²SCAN's one or two highest tops, so they can miss their own highest. It's that atom's own barrier, with no field and no other defect. The charge is the whole cell's, and the barrier has no correction for its images. The film's strain energy is that of its atoms as they stand, with the guest taken away, over the untouched film. Its lasting change compares the last site with the first, each emptied and relaxed. Two of the film's atoms count as bonded up to 0.33 Å over their covalent radii's sum, unless both are Si, Ge, B or P and they share two or more N, O or C neighbours. A bond is listed as broken or made only if their distance also changes by over 0.5 Å, and a metal's contacts with metals, Si or Ge aren't listed.", "this_charge's_mean_energy_over_the_stablest_at_mid-gap_eV": {"r²SCAN": 0.0, "HSE06": 0.0}, "mean_barrier_eV": {"r²SCAN": 2.89, "r²SCAN+rVV10": 2.87, "PBEsol": 2.83, "HSE06": 3.16, "DD-PBE0": 3.09}, "methods_spread_percent_of_r²SCAN's": 11, "methods_agree_on_the_cells'_order": false, "rates": {"about": "log₁₀ of the rate a second of such a move, from each method's mean barrier, with an assumed prefactor of 10¹³ a second, no field, and the film and the charge unchanged. An error of 0.2 eV is 1.5 powers of ten at 400 °C.", "100 °C": {"r²SCAN": -26.0, "r²SCAN+rVV10": -25.8, "PBEsol": -25.2, "HSE06": -29.7, "DD-PBE0": -28.7, "r²SCAN's_slowest_and_fastest_cells": [-26.1, -26.0]}, "400 °C": {"r²SCAN": -8.6, "r²SCAN+rVV10": -8.5, "PBEsol": -8.2, "HSE06": -10.7, "DD-PBE0": -10.1, "r²SCAN's_slowest_and_fastest_cells": [-8.7, -8.6]}}, "by_cell": {"cell 1": {"search": "7 paths that a learned potential proposed, 312 pulls and 15 bands met 252 sites and 41 converged saddles, in 17,821 force calls, of which the last 3,066 gained little or nothing.", "barrier_eV": {"r²SCAN": 2.9, "r²SCAN+rVV10": 2.85, "PBEsol": 2.71, "HSE06": 3.4, "DD-PBE0": 3.29, "RPA on r²SCAN's orbitals, at Γ only, with a screening cutoff of 400 eV": 3.05}, "r²SCAN": {"lowest_site": {"film's_bonds_changed": {"broken": {"Nb–O": 11}, "made": {"Nb–O": 7}}, "neighbours_Å": "O 1.73, O 1.84, O 1.99, O 2.01, O 2.17", "guest's_Bader_charge_e": 2.34, "cell's_moment_μB": 0, "film's_strain_energy_eV": 6.72, "atoms_within_3.6_Å_of_the_guest_xyz": "O 1.51 -0.38 0.75; O -0.28 -1.25 -1.32; O 0.83 1.18 -1.37; O -0.70 1.72 0.76; O -0.60 -0.29 2.06; O -1.50 -2.44 0.98; O -2.94 0.09 0.86; Nb -0.88 1.41 2.91; O -1.45 2.61 -1.66; O 2.30 2.47 0.73; Nb -2.34 -1.34 2.21; Nb 2.78 1.88 -1.01"}, "highest_top": {"distance_from_the_lowest_site_Å": 8.6, "film's_bonds_changed_since_then": {"broken": {"Nb–O": 11}, "made": {"Nb–O": 13}}, "neighbours_Å": "O 1.84, O 1.84, O 1.92, O 1.98, O 2.13, O 2.37", "guest's_Bader_charge_e": 2.3, "cell's_moment_μB": 0, "film's_strain_energy_eV": 8.6, "atoms_within_3.6_Å_of_the_guest_xyz": "O -0.67 1.61 -0.59; O -0.76 -1.15 -1.23; O 1.12 -0.95 1.24; O 1.28 0.21 -1.50; O 0.14 1.21 1.76; O -2.23 -0.50 0.62; Nb 0.15 1.43 -2.56; O 1.47 -2.51 -0.82; Nb -2.58 -0.78 -1.39; Nb -1.03 2.68 1.40; O -0.93 -2.71 1.42; Nb 0.92 -2.93 0.91; Nb 1.92 0.57 2.54; O -1.75 0.73 -2.79; O 2.93 1.42 1.33; O -1.46 -0.66 3.20; Nb 2.92 -1.31 -1.62"}, "hops": [{"top_eV": 2.41, "top_is": "the highest point of a pull or a band, as no saddle converged", "neighbours_at_the_top_Å": "O 1.73, O 1.85, O 1.94, O 2.09, O 2.20", "next_site_eV": 0.95, "neighbours_there_Å": "O 1.74, O 1.80, O 1.86, O 1.87, O 2.78", "guest_moves_Å": 0.9, "film's_largest_move_Å": 1.8, "lesser_sites_passed": 7}, {"top_eV": 2.27, "top_is": "the highest point of a pull or a band, as no saddle converged", "neighbours_at_the_top_Å": "O 1.73, O 1.83, O 1.87, O 1.89", "next_site_eV": 0.85, "neighbours_there_Å": "O 1.75, O 1.83, O 1.84, O 1.92", "guest_moves_Å": 0.4, "film's_largest_move_Å": 1.1, "lesser_sites_passed": 2}, {"top_eV": 2.9, "neighbours_at_the_top_Å": "O 1.74, O 1.88, O 2.03, O 2.21, O 2.28, O 2.49", "next_site_eV": 1.17, "neighbours_there_Å": "O 1.81, O 1.88, O 1.91, O 1.92, O 2.21", "guest_moves_Å": 3.5, "film's_largest_move_Å": 2.2, "lesser_sites_passed": 4}, {"top_eV": 2.89, "neighbours_at_the_top_Å": "O 1.73, O 1.89, O 1.91, O 2.08, O 2.14", "next_site_eV": 1.49, "neighbours_there_Å": "O 1.92, O 1.92, O 1.94, O 1.95, O 1.97, O 2.09", "guest_moves_Å": 4.1, "film's_largest_move_Å": 2.6, "lesser_sites_passed": 6}, {"top_eV": 2.82, "neighbours_at_the_top_Å": "O 1.84, O 1.87, O 1.93, O 1.94, O 2.02, O 2.42", "next_site_eV": 1.28, "neighbours_there_Å": "O 1.87, O 1.88, O 1.99, O 2.04, O 2.08, O 2.11", "guest_moves_Å": 2.7, "film's_largest_move_Å": 1.6, "lesser_sites_passed": 1}, {"top_eV": 2.9, "neighbours_at_the_top_Å": "O 1.84, O 1.84, O 1.92, O 1.98, O 2.13, O 2.37", "next_site_eV": 1.7, "neighbours_there_Å": "O 1.86, O 1.93, O 1.94, O 1.98, O 2.02, O 2.05", "guest_moves_Å": 3.8, "film's_largest_move_Å": 1.2, "lesser_sites_passed": 2}], "film's_bonds_changed_at_the_end": {"broken": {"Nb–O": 10}, "made": {"Nb–O": 13}}, "lasting_change_in_the_film_eV": 0.21}}, "cell 2": {"search": "12 paths that a learned potential proposed, 411 pulls and 12 bands met 294 sites and 86 converged saddles, in 22,318 force calls, of which the last 5,241 gained little or nothing. It had gone on from a lower site that was found after it first ended.", "barrier_eV": {"r²SCAN": 2.89, "r²SCAN+rVV10": 2.89, "PBEsol": 2.96, "HSE06": 2.92, "DD-PBE0": 2.88}, "r²SCAN": {"lowest_site": {"film's_bonds_changed": {"broken": {"Nb–O": 18}, "made": {"Nb–O": 12}}, "neighbours_Å": "O 1.81, O 1.83, O 1.88, O 1.91, O 2.14", "guest's_Bader_charge_e": 2.32, "cell's_moment_μB": 0, "film's_strain_energy_eV": 5.64, "atoms_within_3.6_Å_of_the_guest_xyz": "O 0.99 -1.36 -0.68; O -1.81 -0.17 -0.24; O 0.48 1.81 -0.15; O 0.34 0.38 1.84; O -0.29 0.37 -2.09; O -1.21 -2.87 -0.01; Nb 1.01 2.52 1.55; Nb 0.59 -1.91 -2.46; Nb -2.37 0.62 -2.11; O 2.17 1.34 -2.00; Nb 0.48 2.23 -2.33; Nb -2.91 -2.00 0.06; O 1.33 -2.77 1.74"}, "highest_top": {"distance_from_the_lowest_site_Å": 7.9, "film's_bonds_changed_since_then": {"broken": {"Nb–O": 8}, "made": {"Nb–O": 7}}, "neighbours_Å": "O 1.75, O 1.89, O 1.93, O 1.99, O 2.03, O 2.58", "guest's_Bader_charge_e": 2.29, "cell's_moment_μB": 0, "film's_strain_energy_eV": 7.95, "atoms_within_3.6_Å_of_the_guest_xyz": "O -1.69 -0.20 0.45; O 0.61 -1.53 0.91; O 0.54 1.76 0.56; O 1.62 0.28 -1.11; O -0.09 -1.33 -1.54; O -1.02 1.65 -1.69; Nb -0.68 -2.80 -0.36; Nb 2.61 1.53 0.03; O -0.90 1.31 2.58; O 2.48 0.43 1.86; Nb 1.10 -0.45 -2.90; Nb -1.10 2.70 1.18; O -1.76 -2.78 1.09; O -2.48 -2.08 -1.27"}, "hops": [{"top_eV": 1.28, "neighbours_at_the_top_Å": "O 1.80, O 1.90, O 1.94, O 2.04, O 2.17, O 2.57, O 2.67", "next_site_eV": 0.8, "neighbours_there_Å": "O 1.79, O 1.88, O 1.91, O 1.97, O 2.04", "guest_moves_Å": 1.6, "film's_largest_move_Å": 0.8}, {"top_eV": 2.1, "neighbours_at_the_top_Å": "O 1.79, O 1.90, O 1.90, O 2.05, O 2.12", "next_site_eV": 0.87, "neighbours_there_Å": "O 1.78, O 1.85, O 1.91, O 2.00, O 2.21", "guest_moves_Å": 1.6, "film's_largest_move_Å": 1.2, "lesser_sites_passed": 1}, {"top_eV": 2.89, "neighbours_at_the_top_Å": "O 1.79, O 1.80, O 1.90, O 1.95, O 2.84", "next_site_eV": 2.08, "neighbours_there_Å": "O 1.77, O 1.82, O 1.91, O 1.98, O 2.08", "guest_moves_Å": 3.4, "film's_largest_move_Å": 1.7, "lesser_sites_passed": 9}, {"top_eV": 2.77, "neighbours_at_the_top_Å": "O 1.73, O 1.87, O 1.92, O 2.13, O 2.15, O 2.73, O 2.76", "next_site_eV": 2.17, "neighbours_there_Å": "O 1.73, O 1.87, O 1.93, O 1.95, O 2.12", "guest_moves_Å": 1.8, "film's_largest_move_Å": 1.4}, {"top_eV": 2.89, "neighbours_at_the_top_Å": "O 1.75, O 1.89, O 1.93, O 1.99, O 2.03, O 2.58", "next_site_eV": 1.12, "neighbours_there_Å": "O 1.87, O 1.94, O 1.97, O 2.02, O 2.04, O 2.08", "guest_moves_Å": 3.0, "film's_largest_move_Å": 1.6, "lesser_sites_passed": 2}, {"top_eV": 1.53, "neighbours_at_the_top_Å": "O 1.82, O 1.94, O 1.97, O 2.03, O 2.12, O 2.14", "next_site_eV": 1.26, "neighbours_there_Å": "O 1.82, O 1.82, O 1.93, O 1.98, O 2.01", "guest_moves_Å": 1.1, "film's_largest_move_Å": 0.5}], "film's_bonds_changed_at_the_end": {"broken": {"Nb–O": 7}, "made": {"Nb–O": 6}}, "lasting_change_in_the_film_eV": 0.03}}}, "run_times": ["further relaxations at one charge, in r²SCAN at the searches' cutoff, in our DFT code, 2 runs (106 atoms): 88 to 115 s each on one H100.", "a stretch of the search for hops, in r²SCAN at the searches' cutoff, in our DFT code, 6 runs (106 atoms): 310 to 1,177 s each on one H100.", "searches for saddles and their ends with a learned potential, and not DFT, 6 runs (106 atoms): 647 to 898 s each on one shared H100.", "saddles from proposed paths, in r²SCAN at the searches' cutoff, in our DFT code, 3 runs (106 atoms): 101 to 224 s each on one H100.", "single points in r²SCAN, with the search for lower states, in our DFT code, 9 runs (105 to 106 atoms): 203 to 894 s each on 8 vCPUs (AMD EPYC 9755).", "single points in r²SCAN, then r²SCAN+rVV10, then PBEsol, with the search for lower states, in our DFT code, 6 runs (106 atoms): 132 to 336 s each on 8 vCPUs (AMD EPYC 9755).", "single points in HSE06, then DD-PBE0, with the search for lower states, in our DFT code, 6 runs (106 atoms): 16 to 30 s each on one H100.", "relaxations of the film with the guest taken out, in r²SCAN at the searches' cutoff, in our DFT code, 3 runs (105 atoms): 376 to 497 s each on 4 vCPUs (AMD EPYC, AMD EPYC 9755).", "single point with r²SCAN, then the RPA, in our DFT code, 3 runs (106 atoms): 39 to 40 s each on one H100.", "bands that could complete a lower chain, in r²SCAN at the searches' cutoff, in our DFT code (106 atoms): 42 s on one H100."]}